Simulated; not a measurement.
{"formula": "Ba3Ag3Au2", "space_group": "Cmcm", "property": "Mössbauer parameters", "of": {"nucleus": "197Au"}, "method": {"name": "r²SCAN", "program": "dft", "known_error": "Those of linear gold(I) were 11 to 38% too small, and those of square-planar gold(III) up to 1.9 mm/s off, most of all where the measured one is near zero."}, "notes": ["Spin–orbit coupling is left out, which can move the gradients at and beside Au. In our tests it moved some heavy elements' by next to nothing, and Bi's in Bi₂Se₃ by over half.", "The line was fitted to shifts from −1.47 to +2.45 mm/s, so one outside that range may be further off."], "structure": {"cell": {"a": 4.779, "b": 11.993, "c": 17.289}, "sites": [["Ba", "4c", 0, 0.1027, 0.25], ["Ba", "8f", 0, 0.374, 0.0899], ["Ag", "4c", 0, 0.81, 0.25], ["Ag", "8f", 0, 0.087, 0.0519], ["Au", "8f", 0, 0.3305, 0.6155]], "relaxed_in": "r²SCAN", "starting_structure": "a calculated one from the Alexandria database"}, "values": {"sites": {"Au": {"isomer_shift_mm_per_s": null, "quadrupole_splitting_mm_per_s": 2.44, "Vzz_1e21_V_per_m2": 22.9, "asymmetry": 0.16, "Vzz_axis": "at 89° to its shortest bond (to Ag)"}}}, "ground_state": {"method": "r²SCAN", "program": "dft", "energy_above_hull_meV_per_atom": 16, "magnetic_order": "none"}, "notes_on_the_results": {"notes": ["The parameters are for atoms at rest. Velocities are for the γ ray of 77.3 keV. The splitting has the sign of eQVzz, for the ground level's tabulated quadrupole moment Q of +547 mb (Stone, IAEA, INDC(NDS)-0833, 2021).", "At Au the isomer shift comes out as +6.04 mm/s.", "By Löwdin's projections in the DFT code, Au's d orbitals hold 9.75 electrons, and dxy + dx²−y² − (dxz + dyz)/2 − dz² is 0.00, with z along the axis of Vzz. These counts move charge from anions to cations, so they compare only between sites with like neighbours, and to about 0.03 electron. A positive imbalance makes Vzz more positive, but uneven p orbitals, which aren't counted, often outweigh it.", "The isomer shift is against a source in Pt, from the density at the nucleus by a straight line that is fitted to the measured shifts of 12 sites. It misses those by nearly a fifth of their range, so the shift isn't given as a value."]}, "run_times": {"this_property": ["r²SCAN single point with electric field gradients (16 atoms, 480 k-points): 87 s on 16 vCPUs (Intel Xeon).", "r²SCAN single point with electric field gradients on a coarser k-mesh as a check (16 atoms, 216 k-points): 44 s on 4 vCPUs (Intel Xeon).", "r²SCAN single point (16 atoms, 216 k-points): 45 s on 16 vCPUs (Intel Xeon).", "Together these used 38 vCPU-minutes."]}}